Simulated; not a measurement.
{"formula": "BaPtSi3", "space_group": "I4mm", "property": "surface energy and work function", "of": {"face": "(1 0 1)", "terminations": ["half a plane of Ba, with Si at 0.99 Å beneath it as cut", "half a plane of Ba, with Si at 1.04 Å beneath it as cut"]}, "method": {"name": "r²SCAN on a slab", "program": "dft", "known_error": "In our r²SCAN tests, work functions were 0.2 eV too low on average and up to 0.7 (37 faces of 16 crystals), and five elements' mean surface energies within 21% of measurement; compounds' are untested."}, "notes": ["The surface stress is rough: in our test on one face of a metal, it went from 0.8 to 1.9 N/m with the mesh and the thickness.", "The cut leaves half of one plane on each side, and a face that ends in a whole plane can have very different values.", "The cut breaks 24.6 Ba–Si (3.31 to 3.40 Å), 10.3 Ba–Pt (3.47 to 3.54 Å), 4.1 Pt–Si (2.46 Å) and 4.1 Si–Si (2.61 Å) bonds per nm², for the two new faces together.", "The slab's two sides differ, so its energy and stress are their means, and any pair of numbers is in the order of the terminations.", "The slab is bare and stoichiometric. A learned potential (PET-OMat) chose its cut and starting positions, from which r²SCAN relaxed it, with its middle held. A reconstruction may have been missed, and no other thickness was tried.", "The values leave out spin–orbit coupling."], "values": {"mean_surface_energy_J_per_m2": 0.95, "work_function_eV": [2.42, 2.35], "mean_tensile_surface_stress_averaged_over_directions_N_per_m": 2.0, "outer_atoms_move_out_from_slab_middle_A": [{"Ba": -0.01}, {"Ba": -0.01}]}, "structure": {"cell": {"a": 4.423, "c": 10.081}, "sites": [["Ba", "2a", 0, 0, 0], ["Pt", "2a", 0, 0, 0.3513], ["Si", "2a", 0, 0, 0.6074], ["Si", "4b", 0, 0.5, 0.2444]], "relaxed_in": "r²SCAN", "starting_structure": "a calculated one from the Materials Project", "slab": {"atoms": 40, "thickness_A": 16.2, "surface_cell": {"a": 5.93, "b": 8.62, "gamma": 107.8}}}, "ground_state": {"method": "r²SCAN", "program": "dft", "energy_above_hull_meV_per_atom": 14, "magnetic_order": "none"}, "notes_on_the_results": {"notes": ["Another cut of this face gives 1.08 J/m², as the mean of its two sides."]}, "run_times": {"this_property": ["The learned potential PET-OMat, first guess at the structure, which DFT may not use (5 atoms): 10 s on 4 vCPUs (AMD EPYC).", "The learned potential PET-OMat, screening and relaxations of candidate slabs, 4 runs (at most 112 atoms): from 25 s (1 face) to 3.8 min (12 faces) on 16 vCPUs (AMD EPYC), summing to 5.2 min.", "r²SCAN relaxation in a fixed cell, 5 runs (cell with vacuum, 5 steps): from 13 s (15 atoms, 81 k-points) to 79 s (40 atoms, 35 k-points) on 16 vCPUs (AMD EPYC), summing to 3.5 min.", "r²SCAN single point, 6 runs: from 23 s (10 atoms, 1,053 k-points) to 75 s (40 atoms, 70 k-points, cell with vacuum) on 16 vCPUs (AMD EPYC), summing to 4.4 min.", "r²SCAN single point, 4 runs: from 27 s (5 atoms, 13×13×13 k-mesh) to 53 s (5 atoms, 2,340 k-points) on 4 vCPUs (AMD EPYC), summing to 2.9 min.", "Together these used 3.7 vCPU-hours.", "These runs were for 5 cuts of its faces together."]}}